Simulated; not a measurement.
{"formula": "V2Mn3Ge2", "space_group": "R3m", "property": "optical response and colour of a metal", "method": {"name": "r²SCAN", "program": "dft", "known_error": "In our tests on 21 metals, its reflectance near 633 nm missed the measured one by 4 percentage points in the median, but by 19 to 28 in copper, TiN and AuAl₂, and in an earlier test by 38 in VN."}, "notes": ["The spectrum is that of independent particles, without local fields or spin–orbit coupling. The free electrons' damping isn't calculated, but taken as 0.1 eV. The transitions between bands are smeared by 0.1 eV, and their lifetimes, which would smooth peaks and dips, are left out.", "A reflectance is a flat surface's at normal incidence, and the colour is that of its mirror reflection in daylight. They and ε are means over polarisations. The film is free-standing and has that mean ε, and the sunlight is AM1.5G. The sphere is far smaller than the wavelength, and a value for a range is a mean over photon energy.", "These are the figures of the magnetic order that is given, and can change much with that order. The plasma energy and colour can be far off if the moments are false.", "The lowest plasmon is taken as the first energy at which ε₁ rises through zero with an ε₂ under 2, or under 5 if that zero is sharp. The strongest peak of energy loss can lie far higher. Over 8 eV ε₁ often grazes zero, so the plasmon can be many eV wide, and another zero could have counted. Its energy hasn't been tested against measurement.", "The remaining notes are on the crystal's structure and ground state.", "r²SCAN can give a metal moments that are too large, or that the real one lacks, and can choose the wrong order.", "r²SCAN's large moments on Mn made several metals' volumes over 5% too large in our tests."], "values": {"unscreened_plasma_energy_of_free_electrons_eV": 3.01, "polarisation_of_plasmon_and_onset": "none, as they are those of the mean ε", "lowest_plasmon_eV": 16.66, "interband_onset_eV": null, "reflectance_percent": {"450 nm": 48, "550 nm": 53, "633 nm": 51, "650 nm": 50}, "permittivity_at_633_nm": {"ε1": 11, "ε2": 23}, "interband_ε2": {"0.5 eV": 42, "0.75 eV": 27, "1 eV": 21, "1.25 eV": 22, "1.5 eV": 18, "2 eV": 23, "3 eV": 15, "5 eV": 11}, "colour_CIELAB": {"L*": 77, "a*": -2, "b*": 4, "C*": 5}, "sunlight_absorbed_by_an_opaque_piece_percent": 49, "daylight_through_a_10_nm_film_percent": 20, "width_of_hyperbolic_range_eV": 0.0, "absorption_of_a_small_sphere_in_water_um2_per_um3": {"400 to 700 nm": 12, "700 to 1350 nm": 4.9}, "mean_interband_ε2_from_800_to_2500_nm": 24}, "structure": {"cell": {"a": 4.209, "c": 20.277}, "sites": [["V", "3a", 0, 0, 0], ["V", "3a", 0, 0, 0.4914], ["Mn", "3a", 0, 0, 0.1238], ["Mn", "3a", 0, 0, 0.6199], ["Mn", "3a", 0, 0, 0.8729], ["Ge", "3a", 0, 0, 0.2547], ["Ge", "3a", 0, 0, 0.7441]], "relaxed_in": "r²SCAN", "starting_structure": "a calculated one from the Open Quantum Materials Database"}, "ground_state": {"method": "r²SCAN", "program": "dft", "energy_above_hull_meV_per_atom": 84, "magnetic_order": "ferrimagnetic"}, "notes_on_the_results": {"notes": ["The mean ε₁ first rises through zero at 0.66 eV, but with an ε₂ of 29 that is too damped to count as a plasmon. The lowest zero that is sharp, or has little loss, is the plasmon at 16.66 eV.", "Up to 8 eV, the mean ε₂ of the transitions between bands has a local peak of 24 at 2.1 eV. It is already over 1 at 0.3 eV, the lowest energy that is looked at, so no onset is given. A clear window, in which it stays under 1 just above the plasmon, is looked for only where the plasmon lies under 5 eV.", "At 633 nm, depending on the polarisation, it reflects 49% across c and 54% along c, a contrast of 5 points.", "The absorption of a small sphere of it in water has no strong, clear peak between 0.5 and 5 eV, but rises to 48 μm² per μm³ by 5 eV. The sphere's plasmon needs ε₁ near −3.5 and a small ε₂.", "From 4.29 eV to 4.49 eV, ε₁ is negative for one polarisation and positive for another, and that is the widest of several such stretches. But to count as hyperbolic it has to be larger in size than ε₂ in both, and no such range is 0.05 eV wide. Within that stretch it comes nearest at 4.34 eV, where ε is −0.56 + 14i across c and 0.42 + 13i along c."]}, "run_times": {"this_property": ["r²SCAN single point with independent-particle optics (7 atoms, 864 k-points, 111 bands, k·p interpolation between the k-points, spin-polarised): 3.3 min on 4 vCPUs (AMD EPYC)."]}}